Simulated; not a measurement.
{"formula": "Zr5MoRh4", "space_group": "P4/mmm", "property": "orbital make-up of the electronic states", "method": {"name": "r²SCAN, with Löwdin's projections of the states", "program": "our DFT code", "known_error": "In our tests on 61 crystals, our DFT code and VASP agreed within 0.05 eV on a centre and 1 point on a share nine times in ten, but another choice of orbitals often changes a share by 10 to 60% of itself, and typically moves a centre by 0.1 eV, or by 0.3 for an early metal's d and 0.7 for a metal's p."}, "notes": ["Our DFT code projects the states on free atoms' orbitals, made orthogonal by Löwdin's method, and our own script averages over energy, so counts and shares are approximate.", "A shell's centre is the mean energy of the middle 80% of its filled states, over all its element's atoms, and its marks are the means around their 10% and 90% points. Its count includes its share of the bonds, so a formally empty shell has one too.", "Energies are from the Fermi level, and states are counted down to −12 eV, or −17 for Zr 4d and Mo 4d. A shell may have gaps between its marks, so its centre is a mean and needn't be a level. Weight in a distant band can pull a mark far out, and the centre too.", "Densities of states are of both spins, and are converged to about 5%, except beside narrow peaks and in dips. Those at the Fermi level are averaged over about 0.1 eV, so beside a steep edge they take in its tail.", "The rest of the states lies in shells that aren't named, such as most elements' outer s, or in no orbital, as between the atoms. Most metals' empty p shells aren't projected on, so their neighbours' counts and shares take in part of that weight."], "structure": {"cell": {"a": 3.331, "c": 16.068}, "sites": [["Zr", "1a", 0, 0, 0], ["Zr", "2g", 0, 0, 0.1986], ["Zr", "2g", 0, 0, 0.4001], ["Mo", "1d", 0.5, 0.5, 0.5], ["Rh", "2h", 0.5, 0.5, 0.0988], ["Rh", "2h", 0.5, 0.5, 0.2926]], "relaxed_in": "r²SCAN", "starting_structure": "a calculated one from the Alexandria database"}, "values": {"filled_shells": {"Zr 4d": {"electrons_per_atom": 2.9, "centre_eV": -2.69, "lower_mark_eV": -4.6, "upper_mark_eV": -0.5}, "Mo 4d": {"electrons_per_atom": 5.4, "centre_eV": -1.59, "lower_mark_eV": -3.2, "upper_mark_eV": -0.5}, "Rh 4d": {"electrons_per_atom": 8.3, "centre_eV": -3.19, "lower_mark_eV": -4.5, "upper_mark_eV": -1.6}}, "states_at_the_fermi_level_per_eV_per_atom": 0.68, "mean_states_per_eV_per_atom_in_ranges_from_the_fermi_level": {"−1.5 to 0 eV": 0.74, "−0.3 to 0 eV": 0.66, "0 to 0.3 eV": 0.75, "0 to 1.5 eV": 1.05}, "shares_at_the_fermi_level_percent": {"Zr 4d": 44, "Rh 4d": 28, "Mo 4d": 15, "the rest": 14}, "states_at_the_fermi_level_per_eV_per_atom_of_its_element": {"Zr 4d": 0.59, "Mo 4d": 0.99, "Rh 4d": 0.47}}, "ground_state": {"method": "r²SCAN", "program": "our DFT code", "energy_above_hull_meV_per_atom": 42, "magnetic_order": "none"}, "notes_on_the_results": {"notes": ["Within 1.5 eV of the Fermi level the density of states, per eV and atom and averaged over about 0.1 eV, is highest (1.31) at +1.40 eV. Within 1.5 eV of the Fermi level it is lowest (0.60) at −0.30 eV."]}, "run_times": {"this_property": ["Our DFT code, r²SCAN single point with density of states (10 atoms, 363 k-points, 1,600-point k-mesh for the density of states): 18 s on 16 vCPUs (AMD EPYC)."]}}